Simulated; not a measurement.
{"formula": "AlTa7N8", "space_group": "Fm-3m", "property": "optical response and colour of a metal", "method": {"name": "r²SCAN", "program": "dft", "known_error": "In our tests on 21 metals, its reflectance near 633 nm missed the measured one by 4 percentage points in the median, but by 19 to 28 in copper, TiN and AuAl₂, and in an earlier test by 38 in VN."}, "notes": ["The spectrum is that of independent particles, without local fields or spin–orbit coupling. The free electrons' damping isn't calculated, but taken as 0.1 eV. The transitions between bands are smeared by 0.1 eV, and their lifetimes, which would smooth peaks and dips, are left out.", "A reflectance is a flat surface's at normal incidence, and the colour is that of its mirror reflection in daylight. They and ε are means over polarisations. The film is free-standing and has that mean ε, and the sunlight is AM1.5G. The sphere is far smaller than the wavelength, and a value for a range is a mean over photon energy.", "The lowest plasmon is taken as the first energy at which ε₁ rises through zero with an ε₂ under 2, or under 5 if that zero is sharp. The strongest peak of energy loss can lie far higher. Over 8 eV ε₁ often grazes zero, so the plasmon can be many eV wide, and another zero could have counted. Its energy hasn't been tested against measurement."], "values": {"unscreened_plasma_energy_of_free_electrons_eV": 5.99, "lowest_plasmon_eV": 16.08, "interband_onset_eV": null, "reflectance_percent": {"450 nm": 74, "550 nm": 81, "633 nm": 84, "650 nm": 84}, "permittivity_at_633_nm": {"ε1": -25, "ε2": 13}, "interband_ε2": {"0.5 eV": 161, "0.75 eV": 101, "1 eV": 69, "1.25 eV": 47, "1.5 eV": 26, "2 eV": 12, "3 eV": 5.6, "5 eV": 3.8}, "plasmonic_quality_−ε1/ε2_at_633_nm": 1.9, "colour_CIELAB": {"L*": 92, "a*": 0, "b*": 6, "C*": 6}, "sunlight_absorbed_by_an_opaque_piece_percent": 18, "daylight_through_a_10_nm_film_percent": 27, "absorption_of_a_small_sphere_in_water_um2_per_um3": {"400 to 700 nm": 16, "700 to 1350 nm": 1.6}, "mean_interband_ε2_from_800_to_2500_nm": 73}, "structure": {"cell": {"a": 8.722}, "sites": [["Al", "4a", 0, 0, 0], ["Ta", "4b", 0.5, 0.5, 0.5], ["Ta", "24d", 0, 0.25, 0.25], ["N", "8c", 0.25, 0.25, 0.25], ["N", "24e", 0.2285, 0, 0]], "relaxed_in": "r²SCAN", "starting_structure": "an ordered model of a disordered alloy, made by putting other elements into a structure from the Materials Project or the Crystallography Open Database and relaxing it with the learned potential PET-OMat"}, "ground_state": {"method": "r²SCAN", "program": "dft", "energy_above_hull_meV_per_atom": 373, "magnetic_order": "none"}, "notes_on_the_results": {"notes": ["The DFT code found the electrons' ground state again for the spectrum, with its own PAW datasets, at the structure that an earlier build had relaxed. The spectrum's ε₁ includes, at each photon energy, the part from the empty bands above those that are summed, and from the atoms' cores where their datasets allow that.", "The mean ε₁ first rises through zero at 4.30 eV, but with an ε₂ of 3.0 that is too damped to count as a plasmon. With such a loss a zero counts only if its width is under a fifth of its energy, and this one's width is 1.03 eV. The lowest zero that is sharp, or has little loss, is the plasmon at 16.08 eV.", "The mean ε₂ of the transitions between bands is already over 1 at 0.3 eV, the lowest energy that is looked at, so no onset is given. A clear window, in which it stays under 1 just above the plasmon, is looked for only where the plasmon lies under 5 eV.", "Between 0.5 and 5 eV, a small sphere of it in water absorbs with its most prominent peak at 3.79 eV, where its cross-section for each volume is 111 μm² per μm³ and ε is −2.7 + 3.5i. The sphere's plasmon needs ε₁ near −3.5 and a small ε₂."]}, "run_times": {"this_property": ["r²SCAN single point with independent-particle optics (16 atoms, 7×7×7 k-mesh, 94 empty bands, k·p interpolation between the k-points): 95 s on 16 vCPUs (Intel Xeon)."]}}